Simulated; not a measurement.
{"property": "core-level binding energies and their shifts (XPS)", "surface": "amorphous Ta₂O₅ with 4.7 OH per nm²", "species": "HfCl4 (hafnium tetrachloride), adsorbed whole. Its Hf is bonded to 2 O of the surface; 1 of its Cl is bonded to 1 Ta of the surface. It accepts 2 hydrogen bonds. Within the slab 1 Ta–O bond formed.", "structure_from": "r²SCAN+rVV10 in our DFT code relaxed it, after a search with a learned potential. It's the lowest structure found in which the adsorbate stays whole, and its reactions, which may lead lower, weren't searched for. In that functional it lies at -2.21 eV from the clean slab and the free adsorbate.", "series": ["Core levels after adsorption of the compounds MCl4 on amorphous Ta₂O₅ with 4.7 OH per nm², changing the central atom M", "Core levels after adsorption of HfCl4 on hydroxylated amorphous oxides, changing the oxide"], "slab": "The slab was cut from a glass that the learned potential PET-MAD-S 1.6 quenched from the melt, and that r²SCAN+rVV10 relaxed to zero stress. Its lower part is held, and carries three split water molecules. That potential placed the water, and annealed the slab, and r²SCAN+rVV10 then chose among several forms. Here its cell has 66 O, 24 Ta, 12 H, Hf and 4 Cl in all, on 1.27 nm², which makes 0.79 of the added species per nm². This is one patch of 1.3 nm² of one glass, whose sites differ from each other and from other patches'. The clean face is metastable, as a rearranged form of a slab of 102 atoms lies about 1.0 eV lower in r²SCAN+rVV10.", "definition": "A binding energy is the energy that takes one electron out of that atom's core shell, with the other electrons relaxed and the nuclei held, as in the main line of an X-ray photoelectron spectrum (XPS). It counts from the clean face's vacuum level, with the substrate's own lines held where they are on the clean face, as spectra are aligned in practice. A measured spectrum counts from the sample's Fermi level, and so lies several eV lower, so it's the distances between the lines here, the substrate's included, that compare with one. A shift is this line less the other, so that a positive one is a higher binding energy. Its initial-state part is the change in the depth of the shell's Kohn–Sham level without a hole, and its final-state part is the rest, which is negative where the hole is better screened. Satellites, multiplets and vibrations are left out.", "method": "Plane-wave PAW DFT in VASP 6.6.1, in r²SCAN, HSE06 and PBEsol, all on that one structure, with a cutoff of 450 eV, real-space projectors, Gaussian smearing of 0.05 eV, the Γ point, and the Coulomb kernel cut off across the vacuum. The PAW files are O, Ta_pv, H, Hf_sv_GW and Cl_GW. Each energy is the difference of two self-consistent total energies, with and without the hole (ΔSCF). The hole is spherical and has no spin, and the rest of the core is frozen. The runs have no spin. The electron leaves the slab. Our own classical correction turns the thin slab, with a hole in every cell, into a thick solid with one hole. It treats the hole as a charge in a layered dielectric (after Komsa and Pasquarello, Phys. Rev. Lett. 110, 095505, 2013), whose permittivity is the slab's own answer to a field in r²SCAN. With a hole the bands' fillings are held, with few or no empty bands, so VASP's warnings of too few bands and of their order are expected. The energy is minimised until a step gains under 3 meV, or for at most 16 steps (twice, if those still gain over 30), in PBEsol from the ground state's orbitals, and then in each other functional from the last one's. That aims at the state which grows out of the ground state, though where the hole pulls an empty level down, electrons can drift into it. Charges are Bader's, from critic2, and count the hole's own. They're only a rough guide to a shift, since a hole makes its atom's basin swell, and the border between two atoms of one element moves easily. So a species' gain of Bader electrons overstates what the hole draws from the slab, most of all where its atom is bonded to the surface. A bond here is a distance within about 0.4 Å of the sum of two covalent radii.", "scale": "The calculation gives only differences, so each functional is made to match one measured line of each element, which no shift depends on: Hf 4f7/2 at 14.2 eV from the Fermi level in hafnium (as given by the X-Ray Data Booklet), with HSE06 made to match r²SCAN on HfCl4 gas instead; Cl 2p3/2 at 207.39 eV in HCl gas (as given by Beach, 1985); Ta 4f7/2 at 21.6 eV from the Fermi level in tantalum (as given by the X-Ray Data Booklet), with HSE06 made to match r²SCAN on TaCl5 gas instead; O 1s at 539.9 eV in H2O gas (as given by Ozaki et al., 2016). ", "known_errors": "Our lab check was on OH, water and small molecules on oxides, half of them on TiO₂. r²SCAN missed 14 measured shifts between two lines of one element in one sample by 0.30 eV on average, or 11% of their mean size (HSE06 by 0.31 eV and PBEsol by 0.29 eV), and by 1.1 at most, and had the right sign in 14 of the 14 of 0.2 eV or more. It missed 4 distances between lines of unlike elements by 0.34 eV on average, or 0.16% (HSE06 by 0.26 eV and PBEsol by 0.53 eV), and by 0.5 at most. That met our own marks. It had no case like this one, with such a species on this sort of substrate, so these values' errors may be larger. A transition metal's own line in a compound is less sure: r²SCAN missed 6 measured shifts of Ti, Cr, Fe and Co between gases by 0.45 eV on average, or 18% (HSE06 by 0.30 eV). The scale of Hf and Ta is set in a metallic crystal, and carries over to other materials less well. On such scales r²SCAN's binding energies of gases were off from measurements by -0.1 to +0.1 eV for Sn, -1.2 to -0.3 eV for Ti, -1.1 to -0.3 eV for Cr, +0.3 to +0.4 eV for Fe and +0.2 to +0.9 eV for Co (at most 0.3%), and no other element was tested. A distance between such a line and another element's has that error too, and shifts between like compounds should be surer. On the molecules by which we chose the PAW files, r²SCAN's shifts differed on average from those of all-electron PySCF, whose whole core relaxes, by 0.04 eV for Hf (2%; 3 molecules; 0.25 eV in the final-state part alone), 0.09 eV for Cl (3%; 7 molecules; 0.03 eV in the final-state part alone), 0.19 eV for Ta (6%; 3 molecules; 0.07 eV in the final-state part alone) and 0.03 eV for O (2%; 8 molecules; 0.05 eV in the final-state part alone). In tests on a few insulators and semiconductors, a line moved by 0.03 eV on average and 0.16 at most with the holes twice as far apart, at the same coverage (21 holes, in PBEsol); by 0.03 eV on average and 0.10 at most with a thicker slab (9 holes, in PBEsol); by 0.01 eV on average and 0.08 at most with a finer k-mesh (15 holes, in PBEsol); by 0.03 eV on average and 0.13 at most with a cutoff of 600 eV and exact projectors (9 holes, in r²SCAN). Between our thin slabs of one compound, the distance of the substrate's own lines from each other varies by up to about 0.4 eV (0.7 in SrTiO₃). No shift of a surface species from a free molecule was checked against measurements, and such a one also has the error of the face's vacuum level. The lines are for this coverage, and include the field of the species in the other cells. In three PBEsol tests outside metals, a quarter of the coverage moved a line by 0.14 to 0.37 eV, or 14 to 27% of the species' change to the vacuum level. A line also depends on its structure: bonds 0.02 Å shorter moved one molecule's Hf 4f by 0.22 eV.", "not_calculated": "The lines of 1 further sort of atom in or beside the species.", "substrate": {"about": "Its own lines are of a hole on one atom near the clean slab's middle, which is only 6 Å under its outermost atoms, moved by their initial-state shifts to the mean of that element's atoms there.", "binding_energy_eV": {"Ta 4f7/2": {"r²SCAN": 31.09, "HSE06": 31.19, "PBEsol": 30.48}, "O 1s": {"r²SCAN": 535.23, "HSE06": 535.32, "PBEsol": 535.34}}, "standard_deviation_of_those_atoms'_levels_in_r²SCAN_eV": {"Ta": 0.24, "O": 0.39}, "electronic_permittivity_in_the_slab's_middle_in_r²SCAN": 4.7, "change_of_the_vacuum_level_from_the_clean_face's_in_r²SCAN_eV": 1.44}, "lines": [{"line": "Hf 4f7/2", "atom": "Hf1", "which_is": "Hf in HfCl4, bonded to 4 Cl, and to 2 O of the surface", "atoms_like_it_with_itself": 1, "bond_lengths_ang": {"Cl": [2.34, 2.4, 2.41, 2.56], "surface O": [2.13, 2.18]}, "height_over_the_clean_face's_outermost_heavy_atom_ang": -0.7, "binding_energy_eV": {"r²SCAN": 21.79, "HSE06": 21.83, "PBEsol": 21.34}, "shifts": [{"from": "free HfCl4's Hf bonded to 4 Cl", "eV": {"r²SCAN": -2.47, "HSE06": -2.44, "PBEsol": -2.54}, "initial-state_part_in_r²SCAN_eV": -1.26, "final-state_part_in_r²SCAN_eV": -1.21}], "in_r²SCAN": {"bader_charge_without_and_with_the_hole_e": [2.49, 2.53], "species'_gain_of_bader_electrons_with_the_hole": 0.31, "correction_for_the_hole's_images_already_included_eV": 2.61}}, {"line": "Cl 2p3/2", "atom": "Cl2", "which_is": "Cl in HfCl4, bonded to Hf, and to Ta of the surface", "atoms_like_it_with_itself": 1, "bond_lengths_ang": {"Hf": [2.56], "surface Ta": [2.62]}, "height_over_the_clean_face's_outermost_heavy_atom_ang": -0.8, "binding_energy_eV": {"r²SCAN": 203.32, "HSE06": 203.37, "PBEsol": 203.31}, "shifts": [{"from": "free HfCl4's Cl bonded to Hf", "eV": {"r²SCAN": -2.81, "HSE06": -2.77, "PBEsol": -2.83}, "initial-state_part_in_r²SCAN_eV": -1.48, "final-state_part_in_r²SCAN_eV": -1.33}], "in_r²SCAN": {"bader_charge_without_and_with_the_hole_e": [-0.66, 0.03], "species'_gain_of_bader_electrons_with_the_hole": 0.21, "correction_for_the_hole's_images_already_included_eV": 2.55}}, {"line": "Cl 2p3/2", "atom": "Cl3", "which_is": "Cl in HfCl4, bonded to Hf", "atoms_like_it_with_itself": 3, "bond_lengths_ang": {"Hf": [2.41]}, "hydrogen_bonds": ["accepted from O, 2.27 Å from the H"], "height_over_the_clean_face's_outermost_heavy_atom_ang": 0.0, "binding_energy_eV": {"r²SCAN": 203.07, "HSE06": 203.09, "PBEsol": 203.09}, "shifts": [{"from": "free HfCl4's Cl bonded to Hf", "eV": {"r²SCAN": -3.06, "HSE06": -3.06, "PBEsol": -3.05}, "initial-state_part_in_r²SCAN_eV": -1.88, "final-state_part_in_r²SCAN_eV": -1.18}], "in_r²SCAN": {"bader_charge_without_and_with_the_hole_e": [-0.66, 0.06], "species'_gain_of_bader_electrons_with_the_hole": 0.17, "range_of_the_like_atoms'_initial-state_shifts_from_this_one_eV": [-0.06, 0.02], "correction_for_the_hole's_images_already_included_eV": 2.67}}, {"line": "Ta 4f7/2", "atom": "Ta4", "which_is": "surface Ta bonded to 5 O, and to Cl of the species", "atoms_like_it_with_itself": 1, "bond_lengths_ang": {"O": [1.87, 1.91, 1.92, 1.97, 2.12], "species Cl": [2.62]}, "height_over_the_clean_face's_outermost_heavy_atom_ang": -1.9, "binding_energy_eV": {"r²SCAN": 31.05, "HSE06": 31.13, "PBEsol": 30.43}, "shifts": [{"from": "the substrate's own line", "eV": {"r²SCAN": -0.04, "HSE06": -0.06, "PBEsol": -0.05}, "initial-state_part_in_r²SCAN_eV": -0.15, "final-state_part_in_r²SCAN_eV": 0.11}], "in_r²SCAN": {"bader_charge_without_and_with_the_hole_e": [2.9, 2.77], "correction_for_the_hole's_images_already_included_eV": 2.41}}, {"line": "O 1s", "atom": "O5", "which_is": "surface O bonded to 2 Ta, and to Hf of the species", "atoms_like_it_with_itself": 1, "bond_lengths_ang": {"Ta": [1.95, 2.12], "species Hf": [2.18]}, "height_over_the_clean_face's_outermost_heavy_atom_ang": -2.9, "binding_energy_eV": {"r²SCAN": 535.68, "HSE06": 535.74, "PBEsol": 535.72}, "shifts": [{"from": "the substrate's own line", "eV": {"r²SCAN": 0.45, "HSE06": 0.42, "PBEsol": 0.38}, "initial-state_part_in_r²SCAN_eV": 0.43, "final-state_part_in_r²SCAN_eV": 0.02}], "in_r²SCAN": {"bader_charge_without_and_with_the_hole_e": [-1.25, -0.78], "correction_for_the_hole's_images_already_included_eV": 2.35}}, {"line": "O 1s", "atom": "O6", "which_is": "surface O bonded to H and Ta, and to Hf of the species", "atoms_like_it_with_itself": 1, "bond_lengths_ang": {"H": [0.96], "Ta": [2.12], "species Hf": [2.13]}, "height_over_the_clean_face's_outermost_heavy_atom_ang": -1.9, "binding_energy_eV": {"r²SCAN": 536.62, "HSE06": 536.66, "PBEsol": 536.59}, "shifts": [{"from": "the substrate's own line", "eV": {"r²SCAN": 1.39, "HSE06": 1.35, "PBEsol": 1.25}, "initial-state_part_in_r²SCAN_eV": 0.33, "final-state_part_in_r²SCAN_eV": 1.06}], "in_r²SCAN": {"bader_charge_without_and_with_the_hole_e": [-1.3, -0.8], "correction_for_the_hole's_images_already_included_eV": 2.45}}, {"line": "Ta 4f7/2", "atom": "Ta7", "which_is": "surface Ta bonded to 6 O", "atoms_like_it_with_itself": 1, "bond_lengths_ang": {"O": [1.86, 1.89, 1.94, 1.95, 2.09, 2.41]}, "height_over_the_clean_face's_outermost_heavy_atom_ang": -3.8, "binding_energy_eV": {"r²SCAN": 30.98, "HSE06": 31.06, "PBEsol": 30.37}, "shifts": [{"from": "the substrate's own line", "eV": {"r²SCAN": -0.11, "HSE06": -0.14, "PBEsol": -0.11}, "initial-state_part_in_r²SCAN_eV": -0.17, "final-state_part_in_r²SCAN_eV": 0.06}], "in_r²SCAN": {"bader_charge_without_and_with_the_hole_e": [2.93, 2.82], "correction_for_the_hole's_images_already_included_eV": 2.27}}], "agreement_of_the_functionals": {"shifts_whose_sign_they_agree_on": 6, "shifts_whose_sign_they_disagree_on": 0, "other_shifts_within_0.1_eV_of_zero_in_one_or_more": 1, "their_mean_span": "0.06 eV, or 4% of the shifts' mean size"}, "clean_face's_top_atoms'_binding_energies_in_r²SCAN_eV": ["O bonded to H and Ta, 1.2 Å deep: 535.55", "O bonded to H and Ta, 0.3 Å deep: 537.35", "Ta bonded to 5 O, 3.6 Å deep: 30.95", "O bonded to H and 2 Ta, 1.8 Å deep: 536.95", "O bonded to 2 Ta, 3.0 Å deep: 535.31", "Ta bonded to 6 O, 2.8 Å deep: 30.89", "O bonded to 3 Ta, 2.8 Å deep: 535.59"], "structure": {"about": "In Å, with z along the outward normal. The atoms with lines are numbered, and the rest of the species and the slab's nearest atoms follow.", "cell_ang": [[11.128, 0.0, 0.0], [-0.443, 11.412, 0.0], [0.0, 0.0, 24.0]], "atoms": ["Hf1 0.00 0.00 0.00", "Cl2 -1.15 -2.29 -0.03", "Cl3 -2.12 0.84 0.79", "Ta4 -3.54 -2.47 -1.11", "O5 -0.37 0.29 -2.13", "O6 1.49 -0.99 -1.16", "Ta7 -3.46 3.93 -3.03", "Cl 1.24 -0.60 1.90", "Cl 0.78 2.26 -0.04", "H 2.31 -1.27 -0.74", "O -1.87 4.74 -3.56", "O -3.98 -1.64 0.51", "O -4.67 5.38 -3.05", "O -4.17 -4.22 -0.66", "O -5.18 -2.15 -2.05", "O -3.90 3.12 -4.74", "O -2.89 2.24 -2.25", "Ta -1.99 0.76 -3.11", "O -2.30 -3.14 -2.50", "O -3.38 4.67 -1.07", "O -3.22 -0.60 -2.04", "Ta 1.30 -0.46 -3.21", "H 3.01 2.31 0.26", "H -3.48 -0.96 1.00", "O -5.47 3.33 -1.82", "O 2.58 0.86 -2.64", "O -1.56 -0.85 -4.17", "H -3.06 4.15 -0.33", "H -5.12 2.83 -1.07", "O 0.36 -2.35 -3.36", "O 0.85 0.55 -4.68", "O -1.29 1.79 -4.46", "Ta -5.02 -0.47 -2.92"]}, "run_times": ["the ground state of a slab in VASP, in PBEsol and then r²SCAN and then HSE06, with its answer to a field (107 atoms): 1,593 s on 16 vCPUs (Intel Xeon).", "a core hole of a slab in VASP, in PBEsol and then r²SCAN and then HSE06, 7 runs (107 atoms): 885 to 1,868 s each on 16 vCPUs (AMD EPYC, Intel Xeon)."]}